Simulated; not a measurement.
{"material": "amorphous TiO₂", "defect": "O vacancy", "method": "These results are calculated by density functional theory, in the hybrid HSE06 unless a key names another functional. The film is modelled by 6 periodic cells, with no surface, which were chosen from 8 for a low energy and a wide gap. First the learned potential PET-MAD-S 1.6 quenched them from the melt at about 50 K/ps, with springs to keep hot anions from pairing. r²SCAN then aged each by keeping whichever of over 100 local disturbances lowered it, and r²SCAN+rVV10 relaxed it to zero stress. Plain r²SCAN then relaxed its atoms once more. Each site is a random O atom of a cell. The film only relaxes about the defect, and isn't melted or annealed with it. The search can move the defect by a bond or more, and to another place at each charge. Our plane-wave PAW DFT code relaxed each charge at fixed volume and spin, first in r²SCAN (500 eV) from distorted starts and from the neighbouring charges' structures, and then in HSE06 (450 eV) from the best of those, at Γ. Spin–orbit coupling and zero-point motion are left out. Charged cells have Kumagai and Oba's correction, and vertical levels that of Gake et al., both in our own code, with the film's dielectric constants from perturbation theory in r²SCAN, at Γ in one to three of its cells. A carrier that is trapped away from the defect gets a point charge of its own, even in a neutral cell. Where such a neutral has one pair and no spin, the defect's point charge is shifted by the dipole of the ions' moves. With a distant carrier the correction is rough, and can be off by more than the error stated below.", "known_error": "In our tests, mostly on vacancies, H and main-group guests in oxides and nitrides, a site's thermodynamic level in HSE06 moved by 0.05 eV in VASP at the same structures (root mean square), by 0.2 in a cell four times as large, and by 0.2 with 60% more starts, which moved a mean of six sites by 0.1. Most hardly moved, and a few by 1 eV or more. Those starts moved HSE06's vertical levels by 0.4 eV, and formation energies in both HSE06 and r²SCAN by 0.2, apart from two sites in Si₃N₄. Where we compared them, HSE06's gaps of such cells lay from about 1.5 eV under measured ones (SiO₂ and AlN) to about 1 over (Nb₂O₅), so whether a level near an edge is in a real film's gap isn't settled.", "check_against_measurements": "In HSE06, eleven vertical levels in amorphous oxides were 0.9 eV from measured absorption, photoemission and detrapping energies (root mean square), which misses our bar of 0.6, though an absorption also has the attraction that these leave out. The error in a change was 1.2 eV, against 2.1 for predicting none. HSE06's thermodynamic levels in two silicate glasses failed against redox potentials in melts: under 80% of pairs were in order, and changes were worse than predicting none. A melt compensates each charge and these cells don't, and the errors follow the defect's charge, by about 1 eV for each unit.", "definitions": "A level is the Fermi level at which two relaxed charges are equal in energy, whatever barrier lies between them. A vertical level keeps the atoms of its first charge, and has no attraction between electron and hole. Each method's edges are its own highest filled and lowest empty levels of the same cell with nothing added. They can be tail states, and they and the film's own traps can lie on the miscoordinated atoms that a fast quench leaves. U is the level at which a charge gains an electron less that at which it loses one. It is given only at sites where every carrier is on or beside the defect, so its mean needn't be the difference of the mean levels. A carrier counts as spread if under about half of it lies in a sphere of 15 atoms' volume. So small a cell can't hold a shallow, hydrogen-like state. A state with no unpaired electron is spin-restricted. Each method has its own state of each charge, which is the lowest that it found before any correction, except that one with a spread carrier has to be 0.7 eV lower to count, and one with a carrier trapped elsewhere 0.5 eV. Charges that weren't tried can be lower, as the film itself can trap further carriers. A bond is any contact within 0.45 Å of the covalent radii's sum that no third atom bridges at over 80°. But two cations, or two anions, that have two N or O neighbours in common count as bonded only if they share a filled orbital near the gap. Formation energies have the Fermi level at the method's own valence edge, and exchange atoms with O₂ molecules. They leave out what the glass itself gained, where undoing the defect shows a gain. That as first relaxed is of the vacancy where it was made, with no search. An atom's spin or share is that in its Voronoi cell. Where a state lists contacts between the film's cations, two that have an N or O neighbour in common appear only if they share a filled orbital near the gap. A real bond can be missing from that list.", "charges_tried": ["+2", "+1", "0", "−1", "−2"], "site": "2 of 12", "place_angstrom": [8.25, 10.81, 8.24], "bonds_of_the_O_that_was_there_in_r2scan": "Ti at 1.81, Ti at 2.00, Ti at 2.10 Å", "the_host_cells_atoms_by_number_of_bonds_in_r2scan": {"O": {"2": 16, "3": 46, "4": 10}, "Ti": {"5": 8, "6": 26, "7": 2}}, "structure_before_relaxing_made_from_the_r2scan_host": {"lattice_angstrom": [[10.793, -0.065, -0.27], [-0.067, 10.968, -0.284], [-0.276, -0.288, 10.715]], "positions_angstrom": {"O1": [7.68, 6.9, 1.8], "O2": [7.91, 8.21, 5.47], "O3": [10.62, 1.47, -0.19], "O4": [2.48, 8.18, 9.56], "O5": [7.06, 0.1, 5.81], "O6": [9.34, 9.24, 10.44], "O7": [0.48, 2.34, 2.52], "O8": [8.64, 2.74, 4.87], "O9": [9.69, 10.28, 5.7], "O10": [10.11, 0.92, 4.14], "O11": [2.57, 9.88, 7.36], "O12": [8.84, 8.46, 7.78], "O13": [8.07, 4.98, 10.7], "O14": [4.33, 8.24, 6.93], "O15": [4.32, 9.82, 9.29], "O16": [4.97, 2.05, 4.67], "O17": [9.86, 8.01, 3.84], "O18": [2.88, 0.3, 4.16], "O19": [3.62, 3.24, 7.32], "O20": [2.43, 6.11, 8.13], "O21": [8.29, 9.58, 2.93], "O22": [10.29, 6.23, 5.7], "O23": [3.7, 8.66, 4.06], "O24": [3.19, 6.56, 1.28], "O25": [7.42, 1.4, 3.32], "O26": [0.3, 3.58, 5.52], "O27": [8.16, 3.48, 1.76], "O28": [2.38, 2.29, 10.95], "O29": [8.43, 4.74, 6.47], "O30": [6.6, 2.62, 6.76], "O31": [1.12, 6.57, 0.01], "O32": [5.7, 4.17, 8.3], "O33": [7.05, 7.51, 9.61], "O34": [1.03, 5.68, 3.93], "O35": [1.36, 1.11, 6.26], "O36": [6.39, 9.19, 7.71], "O37": [5.96, 7.65, 3.84], "O38": [5.81, 10.2, 2.46], "O39": [5.01, 2.38, 9.98], "O40": [9.69, 2.17, 7.36], "O41": [9.18, 0.67, 1.75], "O42": [7.97, 2.4, 9.58], "O43": [7.0, 10.34, -0.1], "O44": [4.77, 6.48, 9.31], "O45": [5.75, 0.61, 8.55], "O46": [2.72, 3.16, 4.46], "O47": [0.59, 8.34, 7.14], "O48": [8.39, 5.83, 3.86], "O49": [1.73, 4.38, 1.92], "O50": [5.93, 4.85, 0.42], "O51": [4.22, 0.58, 0.74], "O52": [0.42, 10.17, 2.49], "O53": [2.4, 7.18, 5.72], "O54": [1.58, -0.3, 0.36], "O55": [0.13, 0.1, 8.54], "O56": [4.55, 3.57, 2.22], "O57": [5.46, 7.79, 1.02], "O58": [10.3, 5.99, 1.4], "O59": [1.02, 9.45, 4.84], "O60": [9.71, 6.04, 8.53], "O61": [3.93, 5.65, 4.1], "O62": [3.25, 9.34, 1.69], "O63": [4.84, 5.87, 6.65], "O64": [3.21, 4.57, 9.9], "O65": [4.19, 0.79, 6.79], "O66": [9.92, 4.03, 3.16], "O67": [1.45, 7.81, 3.03], "O68": [10.62, 3.69, 10.07], "O69": [6.11, 4.32, 4.86], "O70": [7.11, 6.44, 7.26], "O71": [6.73, 1.64, 0.95], "Ti72": [6.8, 1.71, 5.08], "Ti73": [9.37, 1.26, 8.88], "Ti74": [3.12, 1.49, 5.43], "Ti75": [2.88, 6.72, -0.52], "Ti76": [1.0, 2.9, 0.78], "Ti77": [0.69, 7.38, 4.84], "Ti78": [9.46, 4.66, 4.98], "Ti79": [4.55, 10.14, 7.52], "Ti80": [5.34, 11.38, 10.14], "Ti81": [0.75, 10.3, 6.89], "Ti82": [3.88, 4.9, 8.06], "Ti83": [4.17, 7.09, 5.09], "Ti84": [10.0, 9.93, 3.7], "Ti85": [7.85, 7.73, 3.62], "Ti86": [5.73, 7.37, 8.01], "Ti87": [4.15, 3.65, 0.41], "Ti88": [9.19, 2.19, 3.0], "Ti89": [4.51, 3.84, 3.96], "Ti90": [1.5, 6.31, 1.97], "Ti91": [8.02, 9.75, 6.44], "Ti92": [6.54, 4.63, 6.6], "Ti93": [3.15, 10.07, -0.01], "Ti94": [9.02, 6.75, 7.08], "Ti95": [10.62, 10.78, 0.53], "Ti96": [1.13, 3.84, 3.64], "Ti97": [7.22, 3.37, 0.14], "Ti98": [9.9, 5.3, 10.18], "Ti99": [4.94, 8.68, 2.54], "Ti100": [7.38, 0.04, 2.01], "Ti101": [5.18, 2.3, 7.91], "Ti102": [2.29, 7.95, 7.55], "Ti103": [6.54, 6.63, 0.21], "Ti104": [10.45, 1.89, 5.76], "Ti105": [2.18, 9.62, 3.31], "Ti106": [7.88, 9.18, 9.34], "Ti107": [8.73, 5.3, 2.02]}}, "gap_in_hse06_ev": 4.27, "gap_in_r2scan_ev": 3.01, "levels": [{"charges": "+2/+1", "above_valence_edge_in_hse06_ev": 3.82, "below_conduction_edge_in_hse06_ev": 0.45, "above_valence_edge_in_r2scan_ev": 2.99}, {"charges": "+1/0", "above_valence_edge_in_hse06_ev": 3.29, "below_conduction_edge_in_hse06_ev": 0.99, "above_valence_edge_in_r2scan_ev": 2.9, "notes_on_hse06": ["Here a carrier lies mainly on the film's atoms beyond the defect's first neighbours at charge 0, in a trap that the film has anyway or that the defect made, or the defect has moved."]}, {"charges": "0/−1", "above_valence_edge_in_hse06_ev": 3.67, "below_conduction_edge_in_hse06_ev": 0.6, "above_valence_edge_in_r2scan_ev": 2.83, "notes_on_hse06": ["Here a carrier lies mainly on the film's atoms beyond the defect's first neighbours at charge 0 and −1, in a trap that the film has anyway or that the defect made, or the defect has moved."]}, {"charges": "−1/−2", "above_valence_edge_in_hse06_ev": 3.7, "below_conduction_edge_in_hse06_ev": 0.57, "above_valence_edge_in_r2scan_ev": 3.09, "notes_on_hse06": ["Here a carrier lies mainly on the film's atoms beyond the defect's first neighbours at charge −1 and −2, in a trap that the film has anyway or that the defect made, or the defect has moved."]}, {"charges": "+2/0", "above_valence_edge_in_hse06_ev": 3.55, "below_conduction_edge_in_hse06_ev": 0.72, "above_valence_edge_in_r2scan_ev": 2.95, "notes_on_hse06": ["Here a carrier lies mainly on the film's atoms beyond the defect's first neighbours at charge 0, in a trap that the film has anyway or that the defect made, or the defect has moved."]}], "vertical_levels": [{"from_charge": "+1", "to_charge": "+2", "above_valence_edge_in_hse06_ev": 2.5, "below_conduction_edge_in_hse06_ev": 1.77}], "neutral_formation_energy_as_first_relaxed_in_hse06_ev": 5.33, "neutral_formation_energy_as_first_relaxed_in_r2scan_ev": 5.14, "states_in_hse06": [{"charge": "+2", "unpaired_electrons": 0, "lowest_of_the_charges_tried_at_fermi_levels": "below 3.55 eV", "formation_energy_in_hse06_ev": -2.47, "formation_energy_in_r2scan_ev": -0.73, "correction_included_in_hse06_ev": 0.08, "unpaired_electrons_tried_in_either_method": [0], "starts": {"HSE06": 2, "r²SCAN": 9}, "largest_force_ev_per_angstrom": 0.043, "relaxed_positions_of_atoms_that_moved_over_0.15_angstrom": {"O1": [7.73, 6.8, 1.67], "O2": [7.94, 8.07, 5.4], "O3": [10.77, 1.48, -0.08], "O7": [0.9, 2.24, 2.57], "O12": [8.78, 8.6, 7.75], "O13": [8.2, 4.7, 10.62], "O29": [8.41, 4.86, 6.36], "O31": [1.12, 6.44, -0.09], "O33": [7.15, 7.4, 9.7], "O37": [6.13, 7.71, 3.66], "O40": [9.74, 2.44, 7.3], "O42": [8.09, 2.18, 9.55], "O47": [0.5, 8.47, 7.42], "O48": [8.48, 5.78, 3.72], "O53": [2.22, 7.22, 5.81], "O55": [-0.18, 0.28, 8.51], "O58": [10.3, 5.91, 1.25], "O66": [9.95, 3.88, 3.05], "O68": [10.64, 3.49, 9.85], "Ti73": [9.77, 1.9, 9.01], "Ti76": [1.2, 2.85, 0.84], "Ti77": [0.64, 7.32, 4.68], "Ti81": [0.6, 10.35, 7.0], "Ti83": [3.92, 7.08, 5.21], "Ti85": [7.91, 7.69, 3.39], "Ti88": [9.04, 2.13, 3.05], "Ti91": [7.96, 9.55, 6.29], "Ti98": [9.94, 5.18, 10.06], "Ti102": [2.18, 8.05, 7.67], "Ti106": [7.83, 8.98, 9.4], "Ti107": [8.77, 5.18, 1.92]}}, {"charge": "+1", "unpaired_electrons": 1, "carriers": "on or beside the defect", "formation_energy_in_hse06_ev": 1.35, "formation_energy_in_r2scan_ev": 2.26, "correction_included_in_hse06_ev": -0.01, "O_atoms_that_moved_over_1.2_angstrom_and_may_have_moved_the_defect": 1, "atoms_with_most_spin": [{"atom": "Ti95", "spin": 0.68, "from_where_the_vacancy_was_made_angstrom": 3.9, "bonds": "O at 1.86, O at 1.89, O at 1.91, O at 1.92, O at 2.61 Å"}], "other_minima": [{"uncorrected_energy_over_this_in_hse06_ev": -0.36, "unpaired_electrons": 1, "carriers": "some trapped elsewhere in the film"}, {"uncorrected_energy_over_this_in_hse06_ev": -0.27, "unpaired_electrons": 1, "carriers": "some trapped elsewhere in the film"}, {"uncorrected_energy_over_this_in_hse06_ev": -0.23, "unpaired_electrons": 1, "carriers": "some trapped elsewhere in the film"}], "unpaired_electrons_tried_in_either_method": [1], "starts": {"HSE06": 5, "r²SCAN": 23}, "largest_force_ev_per_angstrom": 0.031, "relaxed_positions_of_atoms_that_moved_over_0.15_angstrom": {"O1": [7.81, 6.85, 1.6], "O2": [7.82, 8.47, 5.21], "O3": [8.68, 0.06, -2.23], "O4": [2.38, 8.31, 9.75], "O6": [9.47, 9.37, 10.38], "O7": [0.82, 2.08, 2.52], "O8": [8.44, 2.8, 4.77], "O10": [9.97, 0.91, 4.08], "O12": [8.79, 8.32, 7.69], "O13": [8.32, 4.59, 10.68], "O14": [4.22, 8.28, 7.03], "O15": [4.22, 9.95, 9.31], "O18": [2.95, 0.15, 4.27], "O19": [3.6, 3.32, 7.49], "O20": [2.48, 6.24, 8.27], "O21": [8.42, 9.58, 2.73], "O25": [7.32, 1.24, 3.32], "O26": [0.19, 3.48, 5.45], "O27": [7.9, 3.52, 1.91], "O28": [2.75, 2.4, 10.88], "O31": [1.22, 6.26, -0.03], "O34": [0.93, 5.56, 3.88], "O37": [6.11, 7.61, 3.53], "O39": [5.21, 2.44, 10.02], "O40": [9.45, 2.08, 7.18], "O41": [9.18, 0.85, 1.62], "O42": [8.12, 2.21, 9.69], "O47": [0.57, 8.55, 7.53], "O48": [8.48, 5.81, 3.74], "O49": [1.77, 4.23, 1.92], "O50": [6.11, 4.91, 0.36], "O51": [4.33, 0.59, 0.85], "O52": [0.48, 10.16, 2.67], "O53": [2.17, 7.18, 5.88], "O54": [1.62, 0.42, 0.55], "O55": [0.23, 0.36, 8.75], "O56": [4.61, 3.76, 2.27], "O58": [10.39, 5.79, 1.29], "O59": [1.0, 9.32, 4.92], "O60": [9.74, 5.73, 8.61], "O61": [3.77, 5.63, 4.25], "O64": [3.37, 4.72, 9.98], "O66": [9.92, 3.85, 3.03], "O68": [10.7, 3.06, 10.12], "Ti73": [9.39, 1.28, 8.72], "Ti76": [1.41, 2.55, 0.81], "Ti77": [0.64, 7.22, 4.71], "Ti81": [0.72, 10.38, 7.09], "Ti83": [3.86, 7.05, 5.28], "Ti84": [10.07, 9.87, 3.87], "Ti85": [7.9, 7.73, 3.42], "Ti87": [4.41, 3.85, 0.45], "Ti88": [8.91, 2.17, 2.97], "Ti90": [1.51, 6.15, 1.99], "Ti93": [3.09, 10.32, 0.1], "Ti94": [9.06, 6.54, 7.2], "Ti95": [10.66, 10.85, 0.77], "Ti96": [1.1, 3.61, 3.56], "Ti98": [10.09, 4.83, 10.16], "Ti100": [7.42, -0.12, 1.97], "Ti102": [2.24, 8.09, 7.78], "Ti103": [6.53, 6.75, 0.12], "Ti104": [10.42, 1.75, 5.66], "Ti106": [8.07, 9.18, 9.32]}}, {"charge": "0", "unpaired_electrons": 2, "carriers": "some trapped elsewhere in the film", "lowest_of_the_charges_tried_at_fermi_levels": "above 3.55 eV and below 3.67 eV", "formation_energy_in_hse06_ev": 4.63, "formation_energy_in_r2scan_ev": 5.17, "correction_included_in_hse06_ev": 0.06, "atoms_with_most_spin": [{"atom": "Ti94", "spin": 0.84, "from_where_the_vacancy_was_made_angstrom": 4.2, "bonds": "O at 1.92, O at 1.97, O at 2.05, O at 2.08, O at 2.22, O at 2.25, O at 2.67 Å"}, {"atom": "Ti88", "spin": 0.73, "from_where_the_vacancy_was_made_angstrom": 5.6, "bonds": "O at 2.00, O at 2.04, O at 2.04, O at 2.06, O at 2.08, O at 2.08, O at 2.23 Å"}], "other_minima": [{"uncorrected_energy_over_this_in_hse06_ev": 0.11, "unpaired_electrons": 2}, {"uncorrected_energy_over_this_in_hse06_ev": 0.2, "unpaired_electrons": 2}, {"uncorrected_energy_over_this_in_hse06_ev": 0.29, "unpaired_electrons": 0}, {"uncorrected_energy_over_this_in_hse06_ev": 0.54, "unpaired_electrons": 0, "carriers": "on or beside the defect"}, {"uncorrected_energy_over_this_in_hse06_ev": 0.76, "unpaired_electrons": 0, "carriers": "on or beside the defect"}], "unpaired_electrons_tried_in_either_method": [0, 2], "starts": {"HSE06": 9, "r²SCAN": 26}, "largest_force_ev_per_angstrom": 0.027, "relaxed_positions_of_atoms_that_moved_over_0.15_angstrom": {"O3": [10.74, 1.45, -0.1], "O12": [8.75, 8.78, 7.8], "O13": [8.13, 4.81, 10.65], "O31": [1.17, 6.4, -0.09], "O37": [6.08, 7.71, 3.7], "O40": [9.72, 2.35, 7.29], "O42": [8.07, 2.25, 9.55], "O47": [0.47, 8.43, 7.41], "O53": [2.24, 7.22, 5.82], "O55": [-0.13, 0.27, 8.52], "O68": [10.61, 3.48, 9.85], "Ti73": [9.75, 1.93, 9.02], "Ti77": [0.64, 7.33, 4.68], "Ti81": [0.58, 10.36, 6.99], "Ti83": [3.94, 7.08, 5.21], "Ti85": [7.87, 7.71, 3.45], "Ti91": [7.95, 9.61, 6.31], "Ti94": [9.04, 6.9, 6.95], "Ti102": [2.16, 8.03, 7.66], "Ti106": [7.82, 9.01, 9.42]}}, {"charge": "−1", "unpaired_electrons": 3, "carriers": "some trapped elsewhere in the film", "lowest_of_the_charges_tried_at_fermi_levels": "above 3.67 eV and below 3.70 eV", "formation_energy_in_hse06_ev": 8.3, "formation_energy_in_r2scan_ev": 7.99, "correction_included_in_hse06_ev": 0.09, "atoms_with_most_spin": [{"atom": "Ti94", "spin": 0.84, "from_where_the_vacancy_was_made_angstrom": 4.2, "bonds": "O at 1.92, O at 1.97, O at 2.04, O at 2.09, O at 2.22, O at 2.24, O at 2.63 Å"}, {"atom": "Ti87", "spin": 0.79, "from_where_the_vacancy_was_made_angstrom": 6.2, "bonds": "O at 1.89, O at 1.94, O at 1.99, O at 1.99, O at 2.09 Å"}, {"atom": "Ti88", "spin": 0.74, "from_where_the_vacancy_was_made_angstrom": 5.6, "bonds": "O at 2.00, O at 2.03, O at 2.04, O at 2.06, O at 2.08, O at 2.09, O at 2.23 Å"}], "other_minima": [{"uncorrected_energy_over_this_in_hse06_ev": 0.12, "unpaired_electrons": 3}, {"uncorrected_energy_over_this_in_hse06_ev": 0.27, "unpaired_electrons": 3}, {"uncorrected_energy_over_this_in_hse06_ev": 0.48, "unpaired_electrons": 1}, {"uncorrected_energy_over_this_in_hse06_ev": 1.01, "unpaired_electrons": 3, "carriers": "on or beside the defect"}], "unpaired_electrons_tried_in_either_method": [1, 3], "starts": {"HSE06": 8, "r²SCAN": 33}, "largest_force_ev_per_angstrom": 0.032, "relaxed_positions_of_atoms_that_moved_over_0.15_angstrom": {"O12": [8.74, 8.79, 7.8], "O13": [8.14, 4.8, 10.65], "O31": [1.19, 6.37, -0.09], "O37": [6.08, 7.72, 3.7], "O40": [9.69, 2.32, 7.28], "O42": [8.05, 2.25, 9.57], "O47": [0.45, 8.41, 7.42], "O53": [2.22, 7.22, 5.81], "O55": [-0.15, 0.25, 8.53], "O56": [4.57, 3.6, 2.38], "O68": [10.6, 3.47, 9.81], "Ti73": [9.72, 1.92, 9.03], "Ti77": [0.65, 7.32, 4.65], "Ti81": [0.57, 10.34, 7.0], "Ti83": [3.94, 7.09, 5.22], "Ti85": [7.88, 7.71, 3.44], "Ti87": [4.27, 3.65, 0.51], "Ti91": [7.95, 9.6, 6.3], "Ti94": [9.06, 6.9, 6.95], "Ti98": [9.93, 5.24, 10.04], "Ti102": [2.15, 8.02, 7.67], "Ti106": [7.81, 9.02, 9.42]}}, {"charge": "−2", "unpaired_electrons": 4, "carriers": "some trapped elsewhere in the film", "lowest_of_the_charges_tried_at_fermi_levels": "above 3.70 eV", "formation_energy_in_hse06_ev": 12.0, "formation_energy_in_r2scan_ev": 11.08, "correction_included_in_hse06_ev": 0.17, "atoms_with_most_spin": [{"atom": "Ti83", "spin": 0.88, "from_where_the_vacancy_was_made_angstrom": 6.4, "bonds": "O at 1.84, O at 1.97, O at 2.02, O at 2.18, O at 2.20, O at 2.39 Å"}, {"atom": "Ti94", "spin": 0.84, "from_where_the_vacancy_was_made_angstrom": 4.2, "bonds": "O at 1.92, O at 1.97, O at 2.04, O at 2.08, O at 2.22, O at 2.25, O at 2.63 Å"}, {"atom": "Ti97", "spin": 0.77, "from_where_the_vacancy_was_made_angstrom": 4.2, "bonds": "O at 1.89, O at 2.00, O at 2.03, O at 2.10, O at 2.10, O at 2.23 Å"}, {"atom": "Ti88", "spin": 0.75, "from_where_the_vacancy_was_made_angstrom": 5.6, "bonds": "O at 2.01, O at 2.04, O at 2.04, O at 2.05, O at 2.08, O at 2.08, O at 2.24 Å"}], "other_minima": [{"uncorrected_energy_over_this_in_hse06_ev": 0.0, "unpaired_electrons": 2}, {"uncorrected_energy_over_this_in_hse06_ev": 0.09, "unpaired_electrons": 4}, {"uncorrected_energy_over_this_in_hse06_ev": 0.23, "unpaired_electrons": 4}, {"uncorrected_energy_over_this_in_hse06_ev": 0.23, "unpaired_electrons": 2}, {"uncorrected_energy_over_this_in_hse06_ev": 0.27, "unpaired_electrons": 4}, {"uncorrected_energy_over_this_in_hse06_ev": 0.44, "unpaired_electrons": 2}, {"uncorrected_energy_over_this_in_hse06_ev": 0.5, "unpaired_electrons": 2}, {"uncorrected_energy_over_this_in_hse06_ev": 0.8, "unpaired_electrons": 0}], "unpaired_electrons_tried_in_either_method": [0, 2, 4], "starts": {"HSE06": 11, "r²SCAN": 49}, "largest_force_ev_per_angstrom": 0.042, "relaxed_positions_of_atoms_that_moved_over_0.15_angstrom": {"O3": [10.81, 1.44, -0.08], "O12": [8.77, 8.77, 7.81], "O31": [1.15, 6.41, -0.08], "O40": [9.78, 2.35, 7.3], "O42": [8.11, 2.13, 9.54], "O47": [0.48, 8.4, 7.36], "O53": [2.27, 7.27, 5.79], "O55": [-0.12, 0.22, 8.52], "O68": [10.58, 3.49, 9.89], "Ti73": [9.75, 1.9, 9.04], "Ti81": [0.6, 10.34, 6.98], "Ti91": [7.96, 9.61, 6.32], "Ti94": [9.07, 6.9, 6.96], "Ti106": [7.8, 9.01, 9.42]}}]}